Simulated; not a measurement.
{"formula": "AuSbSe", "space_group": "C2/c", "property": "spin–orbit splittings at the band edges", "method": {"name": "r²SCAN with spin–orbit coupling", "program": "dft", "known_error": "In our tests on 11 semiconductors with no atom heavier than tellurium, r²SCAN's split-off energies were typically 5% under the measured ones (in Carrier and Wei, arXiv:cond-mat/0403409), while its gaps are usually too narrow, and its spin splittings have had only one test against measurement (Sakano et al., arXiv:1205.3005)."}, "notes": ["The bands, and so the gap, were made self-consistent with spin–orbit coupling, with no atom moved.", "The crystal has an inversion, which with time reversal keeps every level twofold, so no band's spins are split.", "Coordinates of k are in the reciprocal axes of the conventional cell.", "The remaining notes are on the crystal's structure and ground state.", "Without spin–orbit coupling, a narrow gap in r²SCAN+rVV10 of a compound of Sb, Te, Hg or Tl can be too wide as well as too narrow."], "caution": "The crystal's structure or ground state is in some doubt; see the notes after the results.", "values": {"r²SCAN_gap_without_the_coupling_eV": 0.22, "r²SCAN_gap_with_the_coupling_eV": 0.2, "valence_top_at": "near k = (0, 0.06, 0)", "conduction_bottom_at": "zone-boundary point k = (0.5, 0.5, −0.5)", "valence_spin_splitting_meV": 0, "valence_spin_splitting_coefficient_α_eV_Å": 0, "conduction_spin_splitting_meV": 0, "conduction_spin_splitting_coefficient_α_eV_Å": 0}, "structure": {"cell": {"a": 11.485, "b": 4.456, "c": 11.889, "beta": 104.67}, "sites": [["Au", "8f", 0.1322, 0.2176, 0.1316], ["Sb", "8f", 0.0358, 0.2174, 0.9016], ["Se", "8f", 0.2008, 0.1337, 0.3546]], "relaxed_in": "r²SCAN+rVV10", "starting_structure": "a guess, made by putting other elements into another crystal's structure, and relaxing or resizing it with learned potentials"}, "ground_state": {"method": "r²SCAN+rVV10", "program": "dft", "energy_above_hull_meV_per_atom": 1, "magnetic_order": "none"}, "notes_on_the_results": {"notes": ["Without the coupling, neither edge is a threefold level that lies clear of the other bands, so no split-off energy is given.", "The remaining notes are on the crystal's structure and ground state.", "Learned potentials relaxed some other structures of this formula and put them higher, and DFT didn't calculate them, so one may still be lower."]}, "run_times": {"this_property": ["r²SCAN single point, 2 runs (12 atoms): 13 s (36 k-points) and 28 s (150 k-points) on 4 vCPUs (AMD EPYC).", "r²SCAN single point with band energies, 3 runs (12 atoms, 96 k-points): from 11 s (bands at 38 k-points) to 19 s (bands at 71 k-points) on 16 vCPUs (AMD EPYC), summing to 45 s.", "r²SCAN single point with band energies, 2 runs (12 atoms, 96 k-points, bands at 11 k-points): 24 to 25 s each on 4 vCPUs (AMD EPYC).", "r²SCAN+SOC single point with band energies (12 atoms, 48 k-points, with a search for the band edges over many further k-points): 29 s on 16 vCPUs (AMD EPYC).", "Together these used 26 vCPU-minutes."]}}